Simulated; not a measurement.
{"formula": "Sc2Co2Si", "space_group": "Immm", "property": "magnetic ground state among collinear orders", "method": {"name": "r²SCAN", "program": "dft", "known_error": "On metals of V to Ni other than oxides and halides in our tests, it told rightly whether a magnet has a net moment or is an antiferromagnet in 82 of 96, made strong magnets' net moments 14% too large on average, and gave moments to 13 of 22 that have no magnetic order. Its competing phases and elements may have used any of our builds. Put on one zero, their energies agreed within 0.13 meV per atom in nine of ten, but about one magnetic run in fifty ended in another state."}, "notes": ["The moments are spins alone, and a site's is that within a sphere whose radius is about 0.4 of its atom's shortest bond.", "Moments that are too large can reverse the polarisation's sign, as they do in iron.", "r²SCAN puts the magnetic metals Cr, Fe and Co too low in energy beside many of their compounds, so one that has been made can seem unstable, most of all where that element is among its competing phases.", "In our tests r²SCAN made most magnetic metals' net moments too large, a few by over half. A weak moment can be several times too large, and even a large one may not be real."], "caution": "Some of these results are doubtful; see the notes after them.", "values": {"magnetic_order": "ferromagnetic", "kind_of_order_is_decided_in_this_method": true, "net_moment_μB_per_formula_unit": 0.97, "magnetisation_T": 0.15, "site_moments_μB": {"Sc": -0.26, "Co": 1.06}, "spin_polarisation_at_fermi_level_percent": -25, "list_of_orders": [{"order": "parallel spins", "energy_meV_per_magnetic_atom": 0}, {"order": "spins opposed in none of the Co–Co pairs at 2.73 Å, all at 3.87 Å and half at 4.41 Å", "energy_meV_per_magnetic_atom": 27}, {"order": "spins opposed in all of the Co–Co pairs at 2.73 Å, all at 3.87 Å and half at 4.41 Å", "energy_meV_per_magnetic_atom": 29}, {"order": "spins opposed in all of the Co–Co pairs at 2.73 Å, none at 3.87 Å and half at 4.41 Å", "energy_meV_per_magnetic_atom": 29}]}, "structure": {"cell": {"a": 3.874, "b": 4.984, "c": 7.913}, "sites": [["Sc", "4i", 0, 0, 0.2967], ["Co", "4g", 0, 0.2741, 0], ["Si", "2b", 0, 0.5, 0.5]], "relaxed_in": "r²SCAN", "starting_structure": "a calculated one from the Alexandria database"}, "ground_state": {"method": "r²SCAN", "program": "dft", "energy_above_hull_meV_per_atom": 84}, "notes_on_the_results": {"notes": ["By their coarse meshes of k-points, the list's energies can be several meV off.", "The polarisation is averaged over about 0.1 eV, and is negative since it favours the minority spin.", "The opposed moments on Sc are too small to count in the order's name, and over 0.5 μB they would make it ferrimagnetic.", "This is the lowest state found from 12 collinear starts. The list's distances and energies, per Co, are from rougher runs with fewer k-points, on the structure relaxed from parallel spins. With the two compared states relaxed and with the full k-points, the best other state lies 24 meV per Co higher. The list leaves out further states, from +31 up."]}}